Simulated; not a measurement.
{"formula": "Nb3Ni5Sb5", "space_group": "C2", "property": "electric field gradients and quadrupole couplings", "method": {"name": "r²SCAN", "program": "our DFT code", "known_error": "In our tests on 74 crystals, 83 quadrupole couplings of various elements lay typically 10% from the measured ones, and within 25% four times in five, though small ones can be far off."}, "notes": ["The gradients are for atoms at rest. Vzz is the tensor's principal value of largest size. A coupling is the size of eQVzz/h, for the isotope's tabulated quadrupole moment Q (Stone, IAEA, INDC(NDS)-0833, 2021). A site's number counts its element's sites in the structure's order.", "Spin–orbit coupling is left out, which can move the gradients at and beside Sb. In our tests it moved some heavy elements' by next to nothing, and Bi's in Bi₂Se₃ by over half."], "caution": "Some of these results are doubtful; see the notes after them.", "structure": {"cell": {"a": 13.039, "b": 5.946, "c": 9.236, "beta": 134.72}, "sites": [["Nb", "2a", 0, 0, 0], ["Nb", "4c", 0.1007, 0.5076, 0.7979], ["Ni", "2b", 0, 0.2898, 0.5], ["Ni", "4c", 0.0833, 0.7581, 0.2804], ["Ni", "4c", 0.1939, 0.2419, 0.0853], ["Sb", "2a", 0, 0.4993, 0], ["Sb", "4c", 0.0975, 0.008, 0.7755], ["Sb", "4c", 0.2077, 0.5118, 0.5928]], "relaxed_in": "r²SCAN", "starting_structure": "a calculated one from the Open Quantum Materials Database"}, "values": {"sites": {"Nb1": {"Vzz_1e21_V_per_m2": -3.16, "asymmetry": 0.17, "isotope": "93Nb", "quadrupole_coupling_size_MHz": 24.5, "highest_NQR_line_MHz": 4.07}, "Nb2": {"Vzz_1e21_V_per_m2": 1.79, "asymmetry": 0.32, "isotope": "93Nb", "quadrupole_coupling_size_MHz": 13.9, "highest_NQR_line_MHz": 2.29}, "Ni1": {"Vzz_1e21_V_per_m2": 5.21, "asymmetry": 0.73, "isotope": "61Ni", "quadrupole_coupling_size_MHz": 20.4, "highest_NQR_line_MHz": 11.1}, "Ni2": {"Vzz_1e21_V_per_m2": 4.39, "asymmetry": 0.27, "isotope": "61Ni", "quadrupole_coupling_size_MHz": 17.2, "highest_NQR_line_MHz": 8.71}, "Ni3": {"Vzz_1e21_V_per_m2": -3.34, "asymmetry": 0.27, "isotope": "61Ni", "quadrupole_coupling_size_MHz": 13.1, "highest_NQR_line_MHz": 6.61}, "Sb1": {"Vzz_1e21_V_per_m2": 6.46, "asymmetry": 0.18, "Vzz_axis": "at 58° to its shortest bond (to Ni)", "isotope": "121Sb", "quadrupole_coupling_size_MHz": 84.9, "highest_NQR_line_MHz": 25.3}, "Sb2": {"Vzz_1e21_V_per_m2": -10.4, "asymmetry": 0.74, "Vzz_axis": "at 53° to its shortest bond (to Ni)", "isotope": "121Sb", "quadrupole_coupling_size_MHz": 136, "highest_NQR_line_MHz": 37.7}, "Sb3": {"Vzz_1e21_V_per_m2": -11.9, "asymmetry": 0.81, "Vzz_axis": "at 33° to its shortest bond (to Ni)", "isotope": "121Sb", "quadrupole_coupling_size_MHz": 156, "highest_NQR_line_MHz": 42.5}}}, "ground_state": {"method": "r²SCAN", "program": "our DFT code", "energy_above_hull_meV_per_atom": 0, "magnetic_order": "none"}, "notes_on_the_results": {"notes": ["By Löwdin's projections, Sb1's p orbital along the axis of Vzz holds 1.21 electrons, and the two across it 1.24 each on average; Sb2's p orbital along the axis of Vzz holds 1.27 electrons, and the two across it 1.19 each on average; Sb3's p orbital along the axis of Vzz holds 1.28 electrons, and the two across it 1.20 each on average. These counts move charge from anions to cations, so they compare only between sites with like neighbours, and to about 0.03 electron. In our tests an imbalance of under 0.2 electron followed the gradient poorly.", "The gradient at Ni1, Ni2 and Ni3 is less sure than the known error says. In our repeats of gradients over 0.3 × 10²¹ V/m² that passed our other checks, our DFT code's and VASP's sizes differed by over a quarter at 17 of 48 sites of Ni and 12 of 44 of Ir, against 4% of all others.", "Where the asymmetry is near 1, Vzz's sign and axis say little.", "The remaining notes are on the crystal's structure and ground state.", "Without spin–orbit coupling, a narrow gap in r²SCAN of a compound of Sb, Te, Hg or Tl can be too wide as well as too narrow."]}, "run_times": {"this_property": ["Our DFT code, r²SCAN single point with electric field gradients (13 atoms, 160 k-points): 69 s on 4 vCPUs (AMD EPYC).", "Our DFT code, r²SCAN single point (13 atoms, 160 k-points): 96 s on 4 vCPUs (AMD EPYC).", "Together these used 11 vCPU-minutes."]}}